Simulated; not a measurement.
{"formula": "ScAsO4·H2O", "space_group": "P-1", "property": "refractive index and optical absorption", "method": {"name": "r²SCAN by independent particles, moved to HSE06's gap, without excitons, local fields, phonons or spin–orbit coupling", "program": "dft", "known_error": "In our tests on 54 crystals with direct gaps over 1.2 eV, it missed the refractive index measured below the gap by 3% on average, while Abbe numbers were about a quarter too high, and absorption near the edge was often only half the measured."}, "notes": ["The onsets share the error of HSE06's gap. In our tests on 19 crystals other than halides to which it gave over 6 eV, HSE06 missed the measured gap, mostly an edge of absorption, by 0.65 eV on average, and was usually too narrow.", "Coordinates of k are in the reciprocal axes of the conventional cell.", "The remaining notes are on the crystal's structure and ground state.", "The gap in r²SCAN is typically 20 to 30% too narrow, by our tests."], "values": {"refractive_index_at_long_wavelengths": 1.7, "electronic_permittivity": 2.9, "refractive_index_at_589_nm": 1.72, "refractive_index_at_589_nm_by_polarisation": {"at 35° from b": 1.71, "at 17° from c": 1.72, "at 55° from b": 1.74}, "birefringence_at_long_wavelengths": 0.034, "birefringence_at_589_nm": 0.036, "abbe_number": 52, "onset_of_direct_absorption_at_1_per_μm_eV": 6.72, "onset_above_band_gap_eV": 0.21, "onset_of_direct_absorption_at_10_per_μm_eV": 6.99, "direct_absorption_at_589_nm_per_μm": 0, "efficiency_of_an_ideal_solar_cell_0.5_μm_thick_by_direct_absorption_percent": 0.0}, "structure": {"cell": {"a": 5.614, "b": 5.67, "c": 6.797, "alpha": 98.77, "beta": 94.41, "gamma": 107.71}, "sites": [["Sc", "2i", 0.1389, 0.2271, 0.2112], ["H", "2i", 0.3934, 0.8511, 0.2138], ["H", "2i", 0.4178, 0.8834, 0.8053], ["As", "2i", 0.2381, 0.3786, 0.7442], ["O", "2i", 0.1241, 0.1475, 0.8793], ["O", "2i", 0.1179, 0.2679, 0.5049], ["O", "2i", 0.1546, 0.6305, 0.8354], ["O", "2i", 0.4139, 0.0305, 0.227], ["O", "2i", 0.4444, 0.5445, 0.2234]], "relaxed_in": "r²SCAN", "starting_structure": "a guess, made by putting other elements into another crystal's structure, and relaxing or resizing it with learned potentials"}, "ground_state": {"method": "r²SCAN", "program": "dft", "energy_above_hull_meV_per_atom": 0, "magnetic_order": "none"}, "notes_on_the_results": {"notes": ["Every transition is moved up by 1.43 eV, which makes the least direct gap 6.55 eV, as in HSE06. The band gap in HSE06 is 6.52 eV, and without phonons nothing is absorbed between the two.", "The transition across r²SCAN's least direct gap, at the zone-boundary point k = (0.5, 0, −0.5), is forbidden or nearly so: its Kane energy 2|p|²/m is under 0.01 eV. The first transition at that point whose mean Kane energy is 1 eV or more lies 0.86 eV higher.", "Some polarisation reaches 1 per μm at 6.66 eV, and at 6.88 eV all of them do, a spread of 0.22 eV. The first polarisation lies at 40° from a and the last at 32° from b, 77° apart.", "Up to 14 eV, the mean ε₂, smoothed by 0.1 eV, has peaks of 3.9 at 7.8 eV and 2.9 at 11.6 eV."]}, "run_times": {"this_property": ["HSE06 single point with band energies (18 atoms, 30 k-points, bands at 7 k-points): 13 s on 16 vCPUs (AMD EPYC).", "r²SCAN single point with independent-particle optics (18 atoms, 80 k-points, 116 bands, k·p interpolation between the k-points): 97 s on 4 vCPUs (Intel Xeon).", "r²SCAN single point with independent-particle optics (18 atoms, 80 k-points, 1 k-point for the optics, 42 empty bands): 39 s on 4 vCPUs (Intel Xeon).", "Together these used 13 vCPU-minutes."]}}